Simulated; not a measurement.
{"formula": "GeO2", "space_group": "P4_2/mnm", "property": "point defect", "of": {"defect": "Al on Ge's site"}, "method": {"name": "r²SCAN supercell at one k-point, searched from several starting structures in PBEsol, relaxed in VASP, given its energies by single points in our DFT code, corrected for its size, and set against HSE06's band edges", "program": "VASP 6.6.1 for the supercells' structures, with our DFT code for their energies, our DFT code for the band edges and the permittivity, and pydefect 0.10.1 for the correction", "known_error": "Twenty-four acceptors' levels were 0.26 eV from measured ones on average, and mostly too deep, and localised holes were up to 0.8 eV too deep; formation energies were 0.5 eV off for Schottky and Frenkel pairs, nearly all in halides, and a like calculation of neutral oxygen vacancies was 0.8 eV off. All those tests but the oxygen vacancies' had VASP's energies for the supercells, and not our DFT code's. The cells weren't relaxed again in our DFT code, which would usually change the energies only slightly. A capture's relaxation and emission peak are more sensitive to that."}, "notes": ["Charges from +1 to −1 were calculated, in a supercell of 96 atoms whose images lie 10.5 Å apart. There, at one mean-value k-point, away from Γ, VASP relaxed six defect structures with PBEsol, and then, with r²SCAN, the best at each charge that the defect held. A relaxation stops, often at its first step in the second functional, once it is predicted to gain under 4 meV more in the first or 8 meV in the second, and that gain is counted. One that runs out of steps may have up to 50 meV left. The size correction (after Kumagai and Oba) uses a static permittivity of 10.4 to 14.1 by axis.", "The remaining notes are on the crystal's structure and ground state.", "The gap in r²SCAN is typically 20 to 30% too narrow, by our tests."], "caution": "Some of these results are doubtful; see the notes after them.", "structure": {"cell": {"a": 4.411, "c": 2.87}, "sites": [["Ge", "2a", 0, 0, 0], ["O", "4f", 0.306, 0.306, 0]], "relaxed_in": "r²SCAN", "starting_structure": "a calculated one from the Materials Project"}, "values": {"host_band_gap_eV": 3.73, "stable_charges": [0, -1], "further_charges_may_be_stable": true, "transition_levels": [{"charges": "0/-1", "above_valence_band_eV": 0.71, "below_conduction_band_eV": 3.03, "kind": "hole localised at the defect"}], "formation_energy_with_fermi_level_at_valence_band_top_eV": {"0": 1.61, "-1": 2.31}, "formation_energy_with_fermi_level_in_mid_gap_eV": 0.45, "growth_for_these_energies": {"favours_the_defect": "most", "chemical_potentials_from_elements_at_0_K_eV": {"Al": -6.67, "Ge": -3.25}, "in_equilibrium_with": ["O₂ gas at 1000 K and 1 bar", "solid Al₂GeO₅ (structure by analogy)"]}, "unpaired_electrons": {"0": 1, "-1": 0}, "capture_of_a_carrier": {"charge_before": 0, "captures": "electron", "zero_phonon_line_eV": 3.03, "relaxation_energy_eV": 1.02, "mean_phonon_energy_meV": 68, "huang_rhys_factor": 15.0, "classical_barrier_to_nonradiative_capture_eV": 0.99, "emission_peak_if_radiative_eV": 2.01, "emission_width_at_300_K_eV": 0.66}}, "ground_state": {"method": "r²SCAN", "program": "our DFT code", "energy_above_hull_meV_per_atom": 0, "magnetic_order": "none"}, "notes_on_the_results": {"notes": ["Aligned by the mean electrostatic potential, HSE06's valence-band top lies 0.93 eV below r²SCAN's, and its conduction-band bottom 0.32 eV above r²SCAN's, whose gap is 2.48 eV with the supercell's settings. Unless it is said below, a deep level stays put while those edges move, so its depth changes by that edge's shift.", "The formation energies and levels are from single points in our DFT code with r²SCAN, at the same k-point, on the structures that VASP relaxed: the perfect cell's and the defect's at charges of 0 and −1, and also as the trapped hole distorts it. The elements' energies are our DFT code's too, as the chemical potentials are. The structures, the spins, the orbitals that decide which states count and the relaxation that follows a capture are VASP's. So are r²SCAN's own gap and band edges above.", "At the level (0/−1) the hole is localised on a single O (one with 1 Al and 2 Ge neighbours). Its energy is taken from the orbital that it empties, in the distorted cell with that orbital filled, since r²SCAN would spread it out, and moves with the valence-band top from r²SCAN to HSE06. It isn't known whether the defect can turn positive, since no starting structure put a second hole into the first one's distortion.", "At a charge of −1, it has 6 O at 1.87 to 1.90 Å, where Ge had 6 O at 1.88 to 1.91 Å. At a charge of 0 the defect has the localised hole. 72% of its orbital is on one O. The O's 2 bonds to Ge, of 1.86 Å, lengthen by 0.11 Å, and its bond to Al, of 1.87 Å, lengthens by 0.09 Å.", "At a charge of 0 the defect can capture an electron from the conduction-band bottom, which frees 3.03 eV. The atoms then move, by 1.6 amu^½ Å in mass-weighted distance, and give 1.02 eV to phonons, so the emission peaks at 2.01 eV. Of that relaxation, 0.33 eV is the correction for the cell's size, mostly for the ions' polarisation beyond it. The motion and its forces are only those within the cell. By the forces that set off that motion, the phonons' mean energy is 68 meV, and so the Huang–Rhys factor is 15. That makes the band 0.62 eV wide at half its height in the cold, and 0.66 eV at 300 K. The two states' parabolas cross 0.99 eV up, which is the classical barrier to capture without light. Any error in HSE06's gap passes into these energies. Stiff modes rule the phonons' mean energy, so the Huang–Rhys factor is a lower bound. In our tests in GaN, this method's emission peaks were 0.15 to 0.9 eV too low.", "O₂ is taken as no richer than at 1000 K and 1 bar, and all else is at 0 K. With the Fermi level less than 1.42 eV below the conduction-band bottom its energy is below zero, so it would form until it had pushed the Fermi level back.", "Only the nearest neighbours are listed, so longer bonds may be left out. HSE06 often makes so wide a gap too narrow, by a few tenths of an eV or, in the widest, by over 2 eV, so levels may lie further from one edge or both than is given, and one just inside the true gap may be missed. The edges' error also passes into the formation energies of charged states, and of those with a shallow or localised carrier.", "The remaining notes are on the crystal's structure and ground state.", "The crystal's relaxation began in space group Pnnm with 6 atoms in the primitive cell, and ended within 0.03 Å of the higher symmetry of space group P4_2/mnm."]}, "run_times": {"this_property": ["Our DFT code, r²SCAN single point, 5 runs: from 4 s (6 atoms, 160 k-points) to 81 s (96 atoms, 1 k-point, spin-polarised) on 4 vCPUs, summing to 3.3 min.", "Our DFT code, HSE06 single point (6 atoms, 200 k-points): 8 s on 16 vCPUs (AMD EPYC).", "Our DFT code, r²SCAN single point with band energies, 2 runs (6 atoms, 490 k-points): 6 s (bands at 4 k-points) and 9 s (bands at 26 k-points) on 4 vCPUs.", "Our DFT code, r²SCAN DFPT Γ-point phonons, permittivity and Born charges with their ground state (6 atoms, 250 k-points, further k-points of its own for the field's response): 23 s on 4 vCPUs (AMD EPYC).", "pydefect, finite-size charge corrections, 13 runs: 2 to 4 s each on 4 vCPUs (AMD EPYC), summing to 40 s.", "Its runs, timed or not, include those on the perfect crystal, and any on an element, but not those behind its hull of competing phases."]}}